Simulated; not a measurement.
{"formula": "Cs3RuF7", "space_group": "P4/mbm", "property": "refractive index and optical absorption", "method": {"name": "r²SCAN by independent particles, moved to HSE06's gap, without excitons, local fields, phonons or spin–orbit coupling", "program": "dft", "known_error": "We have no test on magnets, and in our tests on 54 other crystals with direct gaps over 1.2 eV, it missed the refractive index measured below the gap by 3% on average."}, "notes": ["The onsets share the error of HSE06's gap. In our one test on a magnet of a 4d or 5d metal HSE06's gap was about 2 eV wider than the measured one, and in 44 magnetic insulators of 3d metals it missed by 0.7 eV on average.", "The remaining notes are on the crystal's structure and ground state.", "r²SCAN can choose the wrong magnetic order, or give one to a crystal that really has none."], "caution": "Some of these results are doubtful; see the notes after them.", "structure": {"cell": {"a": 8.484, "c": 6.255}, "sites": [["Cs", "2a", 0, 0, 0], ["Cs", "4h", 0.1892, 0.6892, 0.5], ["Ru", "2d", 0, 0.5, 0], ["F", "2b", 0, 0, 0.5], ["F", "4g", 0.162, 0.662, 0], ["F", "8k", 0.3866, 0.8866, 0.2159]], "relaxed_in": "r²SCAN", "starting_structure": "a calculated one from the Alexandria database"}, "values": {"refractive_index_at_long_wavelengths": 1.56, "electronic_permittivity": 2.45, "refractive_index_at_589_nm": 1.58, "birefringence_at_long_wavelengths": 0.007, "birefringence_at_589_nm": 0.007, "abbe_number": null, "onset_of_direct_absorption_at_1_per_μm_eV": 6.08, "onset_above_band_gap_eV": 3.6, "onset_of_direct_absorption_at_10_per_μm_eV": 6.38, "direct_absorption_at_589_nm_per_μm": 0, "efficiency_of_an_ideal_solar_cell_0.5_μm_thick_by_direct_absorption_percent": 0.3}, "ground_state": {"method": "r²SCAN", "program": "dft", "energy_above_hull_meV_per_atom": 0, "magnetic_order": "ferromagnetic", "kind_of_order_is_decided_in_this_method": false}, "notes_on_the_results": {"notes": ["Every transition is moved up by 1.82 eV, which makes the least direct gap 2.48 eV, as in HSE06. That is also its band gap, to within 0.02 eV.", "The transition across r²SCAN's least direct gap, at Γ, is forbidden or nearly so: its Kane energy 2|p|²/m is under 0.01 eV. No transition at that point up to 3.0 eV higher has a mean Kane energy of 1 eV.", "Direct absorption that is under 1 per μm, but can still matter in a thick piece, begins at the least direct gap of 2.48 eV.", "Some polarisation reaches 1 per μm at 6.07 eV, and at 6.15 eV all of them do, a spread of 0.08 eV. By axis, it is first reached at 6.07 eV across c and 6.15 eV along c.", "Up to 9 eV, the mean ε₂, smoothed by 0.1 eV, has peaks of 2.1 at 6.7 eV, 0.27 at 7.6 eV and 1.9 at 8.6 eV.", "The mean index rises by 0.0123 from 656 to 486 nm, for an Abbe number of 47.0, which doesn't count, since the crystal absorbs at or near those wavelengths.", "Sunlight (AM1.5G) offers 6.6 mA/cm² above the band gap of 2.47 eV, of which a film 500 nm thick on a mirror, with no reflection at its front, absorbs 0.1. With only the radiative loss of a perfect absorber with that gap, a film's efficiency would be 0.3%. That is as uncertain as the absorption near the edge.", "The shift exceeds the gap that it corrects, so the strength of the absorption near the edge is uncertain. Where that absorption is strong, the index is uncertain too, even at long wavelengths. In a magnet one shift for all transitions is crude, and those within an ion's own shell, which colour many such crystals, are missing.", "The remaining notes are on the crystal's structure and ground state.", "The magnetic order is undecided, since the lowest states are too close to rank with confidence.", "The gap depends on the order: in r²SCAN and on the same k-points, another state, with opposed spins and no net moment, has a gap that is 0.06 eV wider.", "Without a U, the gap in r²SCAN of a compound with moments on an open d shell can be several times too narrow.", "The ground state leaves out spin–orbit coupling, which is strong on Ru, and can change or remove the moments, and with them the order and any gap."]}, "run_times": {"this_property": ["HSE06 single point (22 atoms, 16 k-points, spin-polarised): 48 s on 16 vCPUs (Intel Xeon).", "r²SCAN single point with independent-particle optics (22 atoms, 150 k-points, 190 bands, k·p interpolation between the k-points, spin-polarised): 47 s on 16 vCPUs (AMD EPYC).", "r²SCAN single point with independent-particle optics (22 atoms, 150 k-points, 1 k-point for the optics, 41 empty bands, spin-polarised): 35 s on 16 vCPUs (AMD EPYC).", "Together these used 35 vCPU-minutes."]}}